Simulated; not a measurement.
{"material": "amorphous Si₆₉La₂₅Zr₆ oxide", "nominal_atomic_percent": {"La": 8.7, "O": 65.22, "Si": 24.0, "Zr": 2.09}, "how_its_cells_were_made": "The learned potential PET-MAD-S 1.6 cooled 6 melts of about 100 atoms (starting temperature 4100 to 4500 K) at 89 to 99 K/ps, with its pressure corrected to DFT's, to 45% of their starting temperature, and then to 300 K in a few ps. VASP, in r²SCAN+rVV10 without spin, then relaxed each glass's atoms and volume at 0 K. Springs kept the hot anions from pairing. So fast a quench leaves more disorder than a real glass has, and the composition may really crystallise or unmix.", "cell": "Number 1 of 6. One cell's values scatter about the glass's.", "atoms_in_the_cell": {"La": 8, "O": 64, "Si": 24, "Zr": 2}, "structure": {"method": "A learned potential's quench, last relaxed in r²SCAN+rVV10 by our DFT code.", "cubic_cell_side_angstrom": 11.259, "positions_angstrom": {"La": [[2.01, 0.94, 1.5], [5.25, 0.85, 9.88], [2.42, 5.75, 7.98], [7.18, 8.98, 1.2], [10.68, 3.89, 2.39], [6.5, 3.9, 2.29], [10.64, 3.94, 8.25], [4.57, 3.2, 5.72]], "O": [[1.89, 7.89, 8.17], [6.31, 1.97, 6.57], [10.5, 1.17, 0.96], [2.98, 5.09, 5.77], [0.68, 8.06, 2.65], [8.04, 4.04, 6.96], [3.08, 1.38, 7.81], [8.67, 5.9, 5.28], [10.21, 10.73, 10.28], [2.21, 5.27, 3.23], [9.86, 9.06, 1.18], [0.45, 5.7, 9.49], [3.46, 9.23, 3.88], [1.77, 3.49, 8.58], [6.93, 4.27, 11.16], [1.34, 10.27, 9.22], [6.36, 0.15, 3.04], [5.64, 10.75, 0.49], [8.65, 4.88, 1.99], [0.65, 7.88, 11.19], [4.1, 4.98, 1.4], [1.38, 0.64, 6.01], [1.97, 5.79, 0.39], [8.13, 10.67, 6.47], [2.89, 1.56, 10.35], [4.7, 7.23, 8.13], [3.97, 0.24, 2.44], [5.72, 8.73, 3.03], [10.45, 10.82, 7.71], [3.7, 9.28, 9.53], [4.05, 6.75, 10.52], [0.58, 10.27, 1.05], [10.86, 4.86, 4.29], [10.94, 5.58, 6.77], [4.75, 4.61, 7.95], [6.12, 8.38, 10.08], [0.58, 9.79, 4.65], [0.5, 1.4, 9.07], [6.92, 6.17, 8.9], [8.6, 7.6, 10.28], [10.55, 7.5, 4.85], [7.02, 6.77, 1.16], [8.62, 11.06, 1.18], [0.77, 0.95, 3.44], [7.49, 8.57, 7.86], [4.13, 3.38, 3.4], [3.64, 7.62, 1.66], [5.57, 1.98, 1.07], [8.18, 1.88, 11.04], [8.98, 1.73, 7.37], [8.56, 2.36, 2.4], [6.65, 4.12, 4.67], [5.84, 9.7, 5.94], [6.31, 6.01, 6.37], [10.18, 0.53, 5.29], [7.04, 2.66, 8.97], [3.96, 0.67, 5.43], [1.82, 7.32, 4.91], [10.6, 5.73, 0.64], [6.22, 10.83, 8.37], [4.22, 6.68, 4.04], [1.94, 3.23, 1.74], [9.12, 4.14, 9.98], [2.96, 10.1, 7.14]], "Si": [[2.41, 9.33, 8.47], [2.86, 0.33, 6.56], [4.63, 7.96, 9.61], [2.78, 6.08, 4.52], [5.42, 0.53, 1.76], [0.55, 6.26, 10.98], [2.08, 1.98, 9.02], [7.44, 5.02, 5.74], [5.68, 5.9, 7.85], [0.61, 8.22, 4.29], [8.86, 1.42, 1.19], [7.53, 2.53, 7.39], [9.43, 0.28, 6.69], [10.21, 10.71, 0.66], [6.85, 9.95, 7.18], [10.31, 5.95, 5.33], [11.22, 11.09, 9.08], [4.25, 8.04, 3.14], [0.19, 8.67, 1.26], [7.41, 7.72, 9.22], [0.42, 0.15, 4.76], [7.81, 3.26, 10.29], [3.46, 6.32, 0.71], [3.08, 4.12, 2.43]], "Zr": [[5.01, 10.47, 4.29], [8.45, 5.79, 0.26]]}}, "density": {"method": "The volume that VASP's r²SCAN+rVV10 gave after the learned potential's quench.", "known_error": "It was 4% from the measured density (root mean square) in 45 oxide glasses and dense films.", "g_per_cm3": 3.48}, "thermal_conductivity": {"method": "Calculated by the harmonic theory of Allen and Feldman, in r²SCAN+rVV10 without spin, by our plane-wave PAW DFT code. That relaxed the cell's atoms again at its volume, to 0.003 eV/Å, and found its force constants by perturbation theory, at 500 eV and Γ. They were interpolated to 4×4×4 wavevectors, with the long-ranged forces of the Born charges. A mode's diffusivity sums its couplings to the others by the heat flux, and we gave that sum's delta function a Gaussian's standard deviation of 1.4 meV, which is four spacings of the lower half of the modes. The modes have Bose–Einstein statistics, and the structure is frozen at every temperature. Anharmonicity, the long free paths of sound waves, any electrons' heat and a film's interfaces are left out.", "known_error": "It usually reads low, and it failed its check on films. For about 55 bulk oxide glasses at room temperature, it gave a median 0.8 of the measured value, and 0.65 to 1.1 for eight in ten. About a quarter of those were measured as diffusivities, which we multiplied by our own heat capacities. For 19 oxide and nitride films the median was 0.8 too, but that range was 0.5 to 1.6, and it predicted the changes between one laboratory's films no better than assuming none. In–Zn and In–Ga–Zn oxides read 0.45 to 0.75, and no oxide of Hf or Zr could be checked. Other temperatures are nearly unchecked, and the cold values can be much lower still, as Si₃N₄'s was at 100 K.", "cautions": ["Some of these results are doubtful; see the notes after them."], "at_300_k_w_per_m_k": 0.648, "along_x_y_and_z_at_300_k_w_per_m_k": [0.614, 0.696, 0.636], "by_temperature_w_per_m_k": {"100 K": 0.36, "150 K": 0.47, "200 K": 0.548, "250 K": 0.605, "300 K": 0.648, "400 K": 0.71, "500 K": 0.749, "600 K": 0.775}, "notes_on_the_results": {"cautions": ["In this cell, some interpolated modes away from Γ are imaginary, and are left out."]}}, "dielectric_response": {"method": "Perturbation theory in r²SCAN+rVV10 by our DFT code, on a shifted 2×2×2 mesh, with the ions' part from the harmonic modes at Γ. One soft mode can dominate that part in a cell.", "known_error": "These weren't themselves checked against measurements. In 356 oxide cells both constants were a median 2% above those of a method in VASP, whose static constant erred by about 25% against measured oxides. That one was 1.6 to 1.8 times too high for five of nine films with much La or Zr, and only 0.4 to 0.6 of the four highest measured constants, those of Nb₂O₅, SrTa₂O₆, LaLuO₃ and a bismuth borate.", "electronic_dielectric_constant": 2.74, "static_dielectric_constant": 8.88, "mean_born_charges_e": {"La": 3.93, "O": -1.85, "Si": 3.25, "Zr": 4.39}}, "run_times": ["r²SCAN+rVV10 relaxation, perturbation theory with a field and Allen–Feldman sums in our DFT code (98 atoms): 484 s on 16 vCPUs (AMD EPYC)."]}